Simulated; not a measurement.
{"formula": "C16H12Mn3N2O16", "space_group": "P-1", "property": "magnetocrystalline anisotropy and orbital moments", "method": {"name": "r²SCAN with spin–orbit coupling, in the projected form, by second variation, without the spins' canting", "program": "dft", "known_error": "On insulators with first-row d³ or high-spin d⁵ ions in our tests, it missed the measured anisotropy by up to 0.35 meV per magnetic atom. On eight of those in the DFT code, second variation missed by up to 0.13 meV, which was half of that crystal's measured value, and gave the wrong sign for one with a tiny anisotropy. r²SCAN has no unique form for spins that can tilt. On 60 random magnets with small cells, in the DFT code but with older PAW data and coarser k-meshes, the spin–orbit part in its multicollinear form, which we trust less, differed from the projected form's by a median of 21%, and had the other sign for 6."}, "notes": ["The anisotropy is for 0 K, and includes the dipolar energy.", "The remaining notes are on the crystal's structure and ground state.", "Without a U, the gap in r²SCAN+rVV10 of a compound with moments on an open d shell can be several times too narrow.", "r²SCAN+rVV10 can choose the wrong magnetic order, or give one to a crystal that really has none."], "structure": {"cell": {"a": 6.324, "b": 8.391, "c": 9.785, "alpha": 109.7, "beta": 96.44, "gamma": 100.55}, "sites": [["N", "2i", 0.3136, 0.146, 0.5526], ["H", "2i", 0.0442, 0.3437, 0.1224], ["H", "2i", 0.1297, 0.7949, 0.6374], ["H", "2i", 0.2084, 0.7244, 0.9277], ["H", "2i", 0.2066, 0.8295, 0.216], ["H", "2i", 0.4476, 0.2462, 0.1197], ["H", "2i", 0.5147, 0.6419, 0.9782], ["Mn", "1a", 0, 0, 0], ["Mn", "2i", 0.4299, 0.4393, 0.6733], ["C", "2i", 0.0839, 0.5947, 0.3442], ["C", "2i", 0.1613, 0.788, 0.4181], ["C", "2i", 0.1753, 0.8692, 0.5691], ["C", "2i", 0.2189, 0.8885, 0.3346], ["C", "2i", 0.255, 0.0484, 0.6316], ["C", "2i", 0.2819, 0.1459, 0.7943], ["C", "2i", 0.2907, 0.0677, 0.4066], ["C", "2i", 0.3492, 0.1851, 0.3238], ["O", "2i", 0.0692, 0.7494, 0.9546], ["O", "2i", 0.0997, 0.4776, 0.6425], ["O", "2i", 0.2123, 0.5183, 0.2701], ["O", "2i", 0.2264, 0.0593, 0.872], ["O", "2i", 0.2882, 0.121, 0.1852], ["O", "2i", 0.3625, 0.3079, 0.8398], ["O", "2i", 0.4581, 0.3377, 0.3994], ["O", "2i", 0.4493, 0.654, 0.887]], "relaxed_in": "r²SCAN+rVV10", "starting_structure": "a measured one from the Crystallography Open Database"}, "values": {"anisotropy_constant_MJ_per_m3": 0.0075, "anisotropy_energy_meV_per_magnetic_atom": 0.0074, "easy_axis": "[1 0.24 0.34]", "hard_axis": "[−0.53 0.01 1]", "direction_is_clear_of_the_known_error": false}, "ground_state": {"method": "r²SCAN+rVV10", "program": "dft", "energy_above_hull_meV_per_atom": 145, "magnetic_order": "antiferromagnetic"}, "notes_on_the_results": {"notes": ["In the calculated order, spins are opposed in all of the Mn2–Mn2 pairs at 4.00 Å and in none of the Mn1–Mn2 pairs at 5.14 Å. An element's sites are numbered as they come in the structure. The real crystal's pattern can be another.", "Spin–orbit coupling is added to the collinear state by second variation. In r²SCAN the spin moments within atomic spheres are Mn1 ±4.18, Mn2 ±4.26 μB. Without spin–orbit coupling, and on a rough k-mesh, the gap is about 1.1 eV.", "The easiest direction comes out as [1 0.24 0.34]. Spins along [−0.05 1 0.21] cost 0.0074 meV per magnetic atom more, and along [−0.53 0.01 1], the hardest, 0.0434. The barrier between the first two is K = 0.0075 MJ/m³. K is less than semilocal functionals usually miss by in an insulator, so which direction is easier isn't settled.", "In meV per magnetic atom, the energy along [−0.05 1 0.21] less that along [1 0.24 0.34] is made of +0.0057 from spin–orbit coupling in second variation and +0.0017 from the dipolar fields between the atoms (without a sample's shape). Half the change in each element's spin–orbit energy is N +0.0000, H +0.0000, Mn +0.0028, C +0.0003, O +0.0022. That splits what two elements cause together equally between them, and would add up to the first part if second order were exact.", "Orbital moments projected on orthogonalised (Löwdin) atomic orbitals are all under 0.002 μB.", "The dipolar part is summed over the spin density of the run without spin–orbit coupling. It leaves out each atom's field on itself, taking an atom to be all the points that lie nearest to it. With touching spheres as the atoms, it would be +0.0033 meV per magnetic atom, in place of +0.0017.", "In its projected form, r²SCAN sees the spin density only along the direction that is being tested, so a tilt of the spins away from that direction has no exchange field. Symmetry lets the spins cant when they lie along some of these directions. The projected form leaves out the energy of that canting, which can exceed the whole anisotropy, and reverse its sign. Second variation in the multicollinear form, which includes canting but can also give an ion a false anisotropy, above all one of spin ½, would make the whole energy along [−0.05 1 0.21] less that along [1 0.24 0.34] +0.0145 meV per magnetic atom, in place of +0.0074, and [1 −0.09 0.19] the easiest direction.", "The finest k-mesh has 96 points, with a smearing of 0.05 eV. The directions are compared by their free energies at that smearing. The PAW data and the cutoff, of 594 eV, are the defaults of the DFT code."]}, "run_times": {"this_property": ["r²SCAN single point (98 atoms, 12 k-points, spin-polarised): 19 s on 16 vCPUs (Intel Xeon).", "NumPy and SciPy, dipolar sum over the spin density: 47 s on 16 vCPUs (Intel Xeon).", "r²SCAN single point with force-theorem magnetic anisotropy, continued from the converged state, 3 runs (98 atoms, 12 k-points, spin-polarised): from 78 s to 7.6 min (96-point k-mesh for the non-self-consistent bands) on 16 vCPUs (Intel Xeon), summing to 15 min.", "Together these used 4.3 vCPU-hours."]}}